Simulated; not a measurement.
{"material": "amorphous Si₆₀K₂₁Ca₁₉ oxide", "nominal_atomic_percent": {"Ca": 7.62, "K": 8.42, "O": 59.92, "Si": 24.05}, "how_its_cells_were_made": "The learned potential PET-MAD-S 1.6 cooled 6 melts of about 99 atoms (starting temperature 3400 to 4200 K) at 75 to 92 K/ps, with its pressure corrected to DFT's, to 45% of their starting temperature, and then to 300 K in a few ps. VASP, in r²SCAN+rVV10 without spin, then relaxed each glass's atoms and volume at 0 K. Springs kept the hot anions from pairing. So fast a quench leaves more disorder than a real glass has, and the composition may really crystallise or unmix.", "cell": "Number 3 of 6. One cell's values scatter about the glass's.", "atoms_in_the_cell": {"Ca": 8, "K": 8, "O": 58, "Si": 23}, "structure": {"method": "A learned potential's quench, last relaxed in r²SCAN+rVV10 by our DFT code.", "cubic_cell_side_angstrom": 11.252, "positions_angstrom": {"Ca": [[5.94, 10.57, 2.18], [5.97, 1.84, 4.52], [0.92, 4.76, 8.84], [11.1, 10.66, 0.55], [6.44, 7.24, 1.87], [1.81, 9.73, 7.73], [9.64, 6.24, 4.4], [11.19, 3.62, 1.94]], "K": [[7.89, 6.27, 8.18], [2.51, 6.53, 0.26], [5.41, 10.86, 7.34], [6.82, 8.6, 5.44], [10.38, 11.02, 5.47], [3.18, 2.11, 7.73], [3.63, 5.48, 5.65], [1.13, 8.52, 4.02]], "O": [[9.78, 8.59, 1.55], [1.09, 2.12, 5.13], [7.9, 4.68, 10.4], [9.76, 1.23, 9.38], [3.25, 9.6, 5.78], [9.47, 10.79, 2.82], [0.82, 4.12, 11.13], [1.29, 4.37, 6.6], [3.92, 8.62, 9.23], [5.27, 6.33, 9.52], [6.55, 8.61, 9.05], [1.4, 10.17, 1.95], [10.7, 2.59, 7.24], [8.28, 4.2, 3.85], [9.79, 8.15, 8.59], [8.53, 6.38, 1.07], [7.34, 3.59, 8.23], [10.7, 6.97, 10.96], [5.28, 10.93, 4.52], [0.27, 8.62, 6.47], [7.37, 2.0, 10.35], [5.37, 10.68, 10.11], [9.98, 6.36, 6.59], [7.15, 6.45, 4.06], [6.75, 4.54, 5.95], [4.61, 3.01, 1.71], [7.22, 1.08, 2.58], [7.42, 9.08, 2.92], [10.44, 3.76, 4.91], [5.43, 3.77, 10.09], [9.21, 3.75, 1.19], [9.67, 8.49, 4.2], [3.74, 0.53, 1.66], [5.75, 2.05, 6.75], [5.65, 4.21, 3.69], [2.63, 0.3, 4.19], [7.95, 10.67, 9.99], [10.87, 6.2, 2.33], [0.94, 2.3, 9.28], [2.78, 2.34, 11.25], [0.61, 7.03, 8.58], [3.44, 9.61, 0.34], [0.51, 9.28, 10.12], [4.89, 4.38, 7.67], [9.06, 0.75, 0.67], [6.66, 4.73, 1.4], [9.72, 2.05, 3.07], [4.42, 5.83, 1.95], [0.38, 0.18, 7.7], [6.56, 9.03, 0.46], [3.75, 9.56, 2.99], [3.02, 4.91, 9.43], [3.73, 2.62, 4.9], [5.22, 7.45, 7.09], [2.21, 2.45, 2.69], [2.97, 11.04, 9.18], [8.28, 1.92, 5.28], [0.36, 1.6, 0.6]], "Si": [[9.12, 2.88, 4.38], [8.54, 0.89, 10.38], [3.84, 10.07, 10.06], [8.15, 4.79, 0.76], [1.18, 2.57, 10.9], [9.02, 9.2, 2.93], [5.18, 7.73, 8.63], [6.17, 3.52, 7.09], [7.0, 3.47, 9.8], [11.01, 7.97, 9.7], [8.78, 0.93, 2.29], [5.21, 4.47, 2.11], [10.75, 7.54, 7.32], [0.32, 3.27, 6.02], [10.06, 7.0, 1.21], [2.48, 1.92, 4.28], [6.92, 4.93, 4.39], [4.56, 4.87, 9.21], [11.06, 1.47, 8.39], [3.75, 10.4, 4.51], [2.94, 10.3, 1.74], [6.67, 9.69, 10.29], [3.3, 2.1, 1.49]]}}, "density": {"method": "The volume that VASP's r²SCAN+rVV10 gave after the learned potential's quench.", "known_error": "It was 4% from the measured density (root mean square) in 45 oxide glasses and dense films.", "g_per_cm3": 2.57}, "thermal_conductivity": {"method": "Calculated by the harmonic theory of Allen and Feldman, in r²SCAN+rVV10 without spin, by our plane-wave PAW DFT code. That relaxed the cell's atoms again at its volume, to 0.003 eV/Å, and found its force constants by perturbation theory, at 500 eV and Γ. They were interpolated to 4×4×4 wavevectors, with the long-ranged forces of the Born charges. A mode's diffusivity sums its couplings to the others by the heat flux, and we gave that sum's delta function a Gaussian's standard deviation of 1.3 meV, which is four spacings of the lower half of the modes. The modes have Bose–Einstein statistics, and the structure is frozen at every temperature. Anharmonicity, the long free paths of sound waves, any electrons' heat and a film's interfaces are left out.", "known_error": "It usually reads low, and it failed its check on films. For about 55 bulk oxide glasses at room temperature, it gave a median 0.8 of the measured value, and 0.65 to 1.1 for eight in ten. About a quarter of those were measured as diffusivities, which we multiplied by our own heat capacities. For 19 oxide and nitride films the median was 0.8 too, but that range was 0.5 to 1.6, and it predicted the changes between one laboratory's films no better than assuming none. In–Zn and In–Ga–Zn oxides read 0.45 to 0.75, and no oxide of Hf or Zr could be checked. Other temperatures are nearly unchecked, and the cold values can be much lower still, as Si₃N₄'s was at 100 K.", "at_300_k_w_per_m_k": 0.706, "along_x_y_and_z_at_300_k_w_per_m_k": [0.606, 0.668, 0.845], "by_temperature_w_per_m_k": {"100 K": 0.401, "150 K": 0.526, "200 K": 0.607, "250 K": 0.664, "300 K": 0.706, "400 K": 0.763, "500 K": 0.799, "600 K": 0.823}}, "dielectric_response": {"method": "Perturbation theory in r²SCAN+rVV10 by our DFT code, on a shifted 2×2×2 mesh, with the ions' part from the harmonic modes at Γ. One soft mode can dominate that part in a cell.", "known_error": "These weren't themselves checked against measurements. In 356 oxide cells both constants were a median 2% above those of a method in VASP, whose static constant erred by about 25% against measured oxides. That one was 1.6 to 1.8 times too high for five of nine films with much La or Zr, and only 0.4 to 0.6 of the four highest measured constants, those of Nb₂O₅, SrTa₂O₆, LaLuO₃ and a bismuth borate.", "electronic_dielectric_constant": 2.43, "static_dielectric_constant": 7.23, "mean_born_charges_e": {"Ca": 2.31, "K": 1.19, "O": -1.68, "Si": 3.03}}, "run_times": ["r²SCAN+rVV10 relaxation, perturbation theory with a field and Allen–Feldman sums in our DFT code (97 atoms): 457 s on 16 vCPUs (AMD EPYC)."]}